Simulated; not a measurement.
{"formula": "Sr7GeN6", "space_group": "Pbcn", "property": "point defect", "of": {"defect": "Sm on Sr's site", "site": ["Sr", "8d", 0.205, 0.3914, 0.1228]}, "method": {"name": "r²SCAN supercell at one k-point, searched from several starting structures in PBEsol, corrected for its size, and set against HSE06's band edges, with the 4f electrons of Sm held in the core, as many as Sm³⁺ has", "program": "VASP 6.6.1, with our DFT code for the band edges and the permittivity, and pydefect 0.10.1 for the correction", "known_error": "This sort of defect wasn't checked systematically, but donors' levels deeper than 0.1 eV were 0.4 eV from measured ones on average, and anion vacancies' 0.6 eV; any level at which the 4f shell of Sm gains or loses an electron is missing, and so is any charge that needs one; formation energies were 0.5 eV off for Schottky and Frenkel pairs, nearly all in halides, and a like calculation of neutral oxygen vacancies was 0.8 eV off."}, "notes": ["Aligned by the mean electrostatic potential, HSE06's valence-band top lies 0.53 eV below r²SCAN's, and its conduction-band bottom 0.03 eV below r²SCAN's, whose gap is 1.65 eV with the supercell's settings. Unless it is said below, a deep level stays put while those edges move, so its depth changes by that edge's shift.", "Only the nearest neighbours are listed, so longer bonds may be left out.", "The remaining notes are on the crystal's structure and ground state.", "The gap in r²SCAN is typically 20 to 30% too narrow, by our tests."], "caution": "Some of these results are doubtful; see the notes after them.", "values": {"host_band_gap_eV": 2.15, "stable_charges": [1, 0], "transition_levels": [{"charges": "+1/0", "above_valence_band_eV": 2.14, "below_conduction_band_eV": 0.01, "kind": "shallow donor"}], "formation_energy_with_fermi_level_at_valence_band_top_eV": {"+1": -0.98, "0": 1.16}, "formation_energy_with_fermi_level_in_mid_gap_eV": 0.1, "growth_for_these_energies": {"chemical_potentials_from_elements_at_0_K_eV": {"Sm": -2.52, "Sr": -0.54}, "in_equilibrium_with": ["solid Sr₂N from the Materials Project", "solid SmN from the Materials Project", "solid Sr₃GeN₃ from OQMD"]}}, "structure": {"cell": {"a": 11.555, "b": 6.565, "c": 13.832}, "sites": [["Sr", "4c", 0, 0.0624, 0.25], ["Sr", "8d", 0.0383, 0.2367, 0.5211], ["Sr", "8d", 0.205, 0.3914, 0.1228], ["Sr", "8d", 0.2253, 0.3555, 0.8741], ["Ge", "4c", 0, 0.5725, 0.25], ["N", "8d", 0.0448, 0.4043, 0.3559], ["N", "8d", 0.1264, 0.2572, 0.7091], ["N", "8d", 0.1661, 0.0945, 0.9975]], "relaxed_in": "r²SCAN", "starting_structure": "a measured one from the Crystallography Open Database"}, "ground_state": {"method": "r²SCAN", "program": "our DFT code", "energy_above_hull_meV_per_atom": 0, "magnetic_order": "none"}, "notes_on_the_results": {"notes": ["Charges from +1 to −1 were calculated, in a supercell of 112 atoms whose images lie 13.1 Å apart. There, at one mean-value k-point, away from Γ, VASP relaxed twelve defect structures with PBEsol, and then, with r²SCAN, the best at each charge that the defect held. A relaxation stops, often at its first step in the second functional, once it is predicted to gain under 4 meV more in the first or 8 meV in the second, and that gain is counted. One that runs out of steps may have up to 50 meV left. The size correction (after Kumagai and Oba) uses a static permittivity of 17 to 20 by axis. Of three sites it is on the one that is lowest at a charge of +1, by 0.01 and 0.76 eV in PBEsol. Its other charges were started only there, and on another site its levels may differ. Of the four sites that Sr has, only three were calculated.", "The level (+1/0) is shallow: no deeper state of its electron was found by a search that began in PBEsol, and a hydrogen-like model with a calculated band mass of 0.31 free-electron masses binds it by roughly 0.012 eV.", "At a charge of +1, it has 5 N at 2.34 to 2.87 Å, where Sr had 5 N at 2.48 to 2.90 Å.", "By these energies the crystal can't form from N₂ at 1000 K and 1 bar (−1.03 eV for N), so the growth that needs the least of that gas is taken, whether or not it is the best.", "The 4f electrons of Sm are held in the core, so any band edge, level or trapping that they would bring is left out. At a charge of −1 the extra electrons spread widely from each of the search's usual starting structures that settled in PBEsol, whose conduction band lies too low. So four distorted starting structures were relaxed again at a k-point where that band lies 0.57 eV higher. None gave a settled structure with those electrons localised in the gap. A DX centre isn't ruled out.", "With the Fermi level less than 0.98 eV above the valence-band top its energy is below zero, so it would form until it had pushed the Fermi level back."]}, "run_times": {"this_property": ["Our DFT code, r²SCAN single point (56 atoms, 8 k-points): 30 s on 4 vCPUs (AMD EPYC).", "Our DFT code, HSE06 single point with band energies (56 atoms, 6 k-points, bands at 1 k-point): 3.9 min on 32 vCPUs (AMD EPYC).", "Our DFT code, r²SCAN single point with band energies (56 atoms, 45 k-points, bands at 4 k-points): 21 s on 16 vCPUs (AMD EPYC).", "Our DFT code, r²SCAN DFPT Γ-point phonons, permittivity and Born charges with their ground state (56 atoms, 16 k-points, further k-points of its own for the field's response): 6.5 min on 16 vCPUs (AMD EPYC).", "pydefect, finite-size charge corrections, 11 runs: 2 to 4 s each on 4 vCPUs (AMD EPYC), summing to 24 s.", "Its runs, timed or not, include those on the perfect crystal, and any on an element, but not those behind its hull of competing phases."]}}